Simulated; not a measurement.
{"formula": "FeAu", "space_group": "P4/mmm", "property": "phonon-limited electrical resistivity", "method": {"name": "An attempt at harmonic phonons and their coupling to each spin's electrons by linear response in PBEsol, without spin–orbit coupling", "program": "dft", "known_error": "It leaves out magnons and disorder of the spins, and in our tests it gave 0.24 to 0.79 times the measured resistivities of seven magnets that are ordered at 300 K, and Fe's current a polarisation of 21%, against 77% measured in a film (arXiv:2412.20531)."}, "notes": ["It's in PBEsol since we don't run r²SCAN's linear response on magnets.", "The remaining notes are on the crystal's structure and ground state.", "r²SCAN puts the magnetic metals Cr, Fe and Co too low in energy beside many of their compounds, so one that has been made can seem unstable, most of all where that element is among its competing phases.", "r²SCAN can give a metal moments that are too large, or that the real one lacks, and can choose the wrong order."], "values": {"resistivity_300K_microohm_cm": null}, "structure": {"cell": {"a": 2.78, "c": 3.899}, "sites": [["Fe", "1a", 0, 0, 0], ["Au", "1d", 0.5, 0.5, 0.5]], "relaxed_in": "r²SCAN", "starting_structure": "a calculated one from the Materials Cloud three-dimensional crystals database, as copied in the data set Massive Atomic Diversity"}, "ground_state": {"method": "r²SCAN", "program": "dft", "energy_above_hull_meV_per_atom": 111, "magnetic_order": "ferromagnetic"}, "notes_on_the_results": {"notes": ["No value is given. In PBEsol it has an imaginary harmonic phonon, of 6.2i meV at q = (0.5, 0, 0.5) in the reciprocal axes of the cell that is given. In this magnetic order the crystal may distort, or be held by its atoms' own motion, or the functional may be wrong. In that phonon, Fe has 69% of the atoms' mean square displacement and Au 31%. That displacement is 69% in the plane of a and b and 31% along c. Of the mean square motion between Fe and its nearest neighbours (Au and Fe), 41% is along the bonds and the rest across them. The run stops at the first phonon past about 2.5i meV, so any that it hadn't reached may be more strongly imaginary. There were 2 runs, in which the phonons' mesh, the k-points and the Fermi surface's mesh stood for supercells of the following widths. At 12, 35 and 92 Å, some phonons came out imaginary between the calculated wavevectors. At 13, 27 and 94 Å, a calculated phonon was imaginary, at 6.2i meV. For the linear response, the crystal was first relaxed again in PBEsol, where its volume is 4.2% smaller. The moments within its atoms' spheres are 9% below the ground state's, and its net moment is 2.91 μB per formula unit, against the ground state's 3.12."]}, "run_times": {"this_property": ["PBEsol single point (2 atoms, 256 k-points, spin-polarised): 4 s on 4 vCPUs (AMD EPYC).", "PBEsol relaxation, 2 runs (2 atoms, spin-polarised): 12 s (2,916 k-points, 6 steps) and 21 s (6,936 k-points, 4 steps) on 4 vCPUs (AMD EPYC).", "PBEsol DFPT electron–phonon coupling with its ground state and Boltzmann resistivity, stopped early after an imaginary phonon (2 atoms, 2,025 k-points, 75-point q-mesh, spin-polarised): 5.9 min on 60 vCPUs (Intel Xeon).", "PBEsol DFPT electron–phonon coupling with its ground state and Boltzmann resistivity, stopped early after an imaginary phonon (2 atoms, 512 k-points, 64-point q-mesh, spin-polarised): 70 s on 16 vCPUs (AMD EPYC).", "Together these used 6.3 vCPU-hours."]}}